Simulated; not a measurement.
{"formula": "MnInGaO4", "space_group": "Imma", "property": "phonon spectrum", "method": {"name": "harmonic phonons by finite displacements in r²SCAN+U", "program": "The DFT code for the forces and phonopy 4.13 for the dynamical matrices, with our own scripts for the force constants, their interpolation and the sums", "known_error": "In our tests of r²SCAN on magnetic insulators, mostly with a U, the highest optical frequency at Γ, without any longitudinal shift, was typically 1% from the measured one and at worst 35% (17 crystals), and the entropy, which lacks the spins' part, up to 22% too low (4). Those tests had phonopy's usual interpolation, and not this one, which hasn't been tested against measurement. It's least sure for the softest sound waves, which it can make too stiff or too soft, and so for the displacements, above all in layers, chains or molecules."}, "notes": ["The force constants are from frozen waves at 5 distinct wavevectors, on a superlattice that is at least 12 Å across.", "The sums over the modes are given whether or not the crystal survives to each temperature, and leave out anharmonicity, thermal expansion and the spins' part.", "An instability between the calculated wavevectors could be missed, as could a weak one to a uniform strain.", "The Debye temperature is that of a Debye spectrum with the same mean frequency, and can lie far from the usual one, which rests on the sound waves.", "Wavevectors q are in the reciprocal axes of the conventional cell.", "The remaining notes are on the crystal's structure and ground state.", "In our tests on oxides of divalent Mn or Ni, the gap in r²SCAN with a U was mostly too narrow, by up to 1.8 eV.", "r²SCAN+U can choose the wrong magnetic order, or give one to a crystal that really has none."], "caution": "Some of these results are doubtful; see the notes after them.", "structure": {"cell": {"a": 6.041, "b": 6.292, "c": 8.705}, "sites": [["Mn", "4c", 0.25, 0.25, 0.25], ["In", "4a", 0, 0, 0], ["Ga", "4e", 0, 0.25, 0.633], ["O", "8h", 0, -0.001, 0.2484], ["O", "8i", 0.2494, 0.25, 0.9986]], "relaxed_in": "r²SCAN+U (U = 1.7 eV on Mn)", "starting_structure": "a calculated one from the Alexandria database"}, "values": {"has_imaginary_modes": false, "highest_frequency_cm-1": 677, "optical_frequencies_at_gamma_cm-1": [91, 92, 93, 155, 158, 179, 181, 183, 184, 195, 202, 257, 279, 283, 287, 294, 301, 305, 311, 321, 342, 347, 357, 364, 376, 406, 425, 444, 455, 457, 468, 518, 525, 536, 544, 546, 575, 645, 670], "frequencies_at_zone_boundary_cm-1": {"q = (1/2, 0, 1/2)": [83, 85, 89, 110, 116, 128, 138, 157, 165, 168, 186, 213, 219, 229, 236, 255, 264, 296, 305, 321, 324, 329, 349, 358, 366, 366, 368, 397, 436, 436, 453, 455, 464, 472, 529, 529, 551, 560, 589, 612, 658, 662], "q = (0, 1/2, 1/2)": [85, 91, 92, 92, 94, 129, 153, 164, 172, 188, 188, 211, 220, 225, 232, 255, 263, 269, 294, 295, 323, 324, 336, 350, 372, 389, 396, 406, 434, 436, 449, 452, 471, 475, 515, 521, 537, 550, 603, 628, 660, 661], "q = (0, 0, 1)": [97, 100, 105, 120, 131, 144, 151, 164, 172, 176, 183, 206, 212, 226, 242, 251, 257, 258, 263, 302, 345, 347, 358, 374, 378, 382, 392, 402, 427, 445, 453, 455, 455, 501, 507, 522, 547, 548, 627, 638, 638, 642], "q = (1/2, 1/2, 0)": [101, 101, 105, 105, 142, 142, 157, 157, 167, 167, 199, 199, 213, 213, 252, 252, 265, 265, 304, 304, 342, 342, 350, 350, 360, 360, 411, 411, 431, 431, 464, 464, 477, 477, 526, 526, 537, 537, 635, 635, 638, 638]}, "dispersion_cm-1": {"(ζ, 0, 0)": {"ζ = 0": [0, 0, 0, 91, 92, 93, 155, 158, 179, 181, 183, 184, 195, 202, 257, 279, 283, 287, 294, 301, 305, 311, 321, 342, 347, 357, 364, 376, 406, 425, 444, 455, 457, 468, 518, 525, 536, 544, 546, 575, 645, 670], "ζ = 1/2*": [80, 93, 109, 111, 124, 128, 143, 146, 159, 168, 182, 199, 214, 243, 246, 252, 264, 291, 313, 322, 324, 330, 349, 355, 361, 376, 377, 401, 404, 446, 452, 454, 459, 485, 533, 533, 546, 560, 586, 609, 637, 671], "ζ = 1": [97, 100, 105, 120, 131, 144, 151, 164, 172, 176, 183, 206, 212, 226, 242, 251, 257, 258, 263, 302, 345, 347, 358, 374, 378, 382, 392, 402, 427, 445, 453, 455, 455, 501, 507, 522, 547, 548, 627, 638, 638, 642]}, "(0, ζ, 0)": {"ζ = 0": [0, 0, 0, 91, 92, 93, 155, 158, 179, 181, 183, 184, 195, 202, 257, 279, 283, 287, 294, 301, 305, 311, 321, 342, 347, 357, 364, 376, 406, 425, 444, 455, 457, 468, 518, 525, 536, 544, 546, 575, 645, 670], "ζ = 1/2*": [79, 94, 95, 99, 119, 143, 154, 159, 168, 169, 178, 195, 213, 241, 250, 255, 260, 273, 287, 296, 316, 336, 350, 351, 360, 375, 408, 417, 418, 435, 449, 464, 468, 475, 515, 520, 542, 546, 610, 613, 643, 669], "ζ = 1": [97, 100, 105, 120, 131, 144, 151, 164, 172, 176, 183, 206, 212, 226, 242, 251, 257, 258, 263, 302, 345, 347, 358, 374, 378, 382, 392, 402, 427, 445, 453, 455, 455, 501, 507, 522, 547, 548, 627, 638, 638, 642]}, "(0, 0, ζ)": {"ζ = 0": [0, 0, 0, 91, 92, 93, 155, 158, 179, 181, 183, 184, 195, 202, 257, 279, 283, 287, 294, 301, 305, 311, 321, 342, 347, 357, 364, 376, 406, 425, 444, 455, 457, 468, 518, 525, 536, 544, 546, 575, 645, 670], "ζ = 1/2*": [63, 68, 99, 108, 112, 116, 148, 153, 174, 175, 180, 181, 206, 225, 258, 264, 271, 274, 292, 305, 317, 338, 346, 348, 358, 378, 382, 401, 404, 435, 446, 459, 461, 471, 518, 525, 545, 573, 574, 579, 646, 672], "ζ = 1": [97, 100, 105, 120, 131, 144, 151, 164, 172, 176, 183, 206, 212, 226, 242, 251, 257, 258, 263, 302, 345, 347, 358, 374, 378, 382, 392, 402, 427, 445, 453, 455, 455, 501, 507, 522, 547, 548, 627, 638, 638, 642]}}, "density_of_states": {"bin_width_cm-1": 40, "percent_of_modes": [0, 1, 9, 8, 9, 6, 8, 7, 9, 6, 7, 9, 1, 9, 2, 3, 5]}, "mean_frequency_cm-1": 334, "mean_frequency_by_element_cm-1": {"Mn": 198, "In": 178, "Ga": 236, "O": 430}, "debye_temperature_of_the_mean_frequency_K": 640, "widest_gap_cm-1": 0, "zero_point_energy_meV_per_atom": 62.0, "vibrational_free_energy_meV_per_atom": {"50 K": 62, "100 K": 61, "200 K": 52, "298 K": 35, "600 K": -53, "1000 K": -226}, "vibrational_entropy_J_per_K_mol_atoms": {"50 K": 1.0, "100 K": 4.5, "200 K": 12.6, "298 K": 19.8, "600 K": 35.1, "1000 K": 47.3}, "isochoric_heat_capacity_J_per_K_mol_atoms": {"50 K": 2.6, "100 K": 7.9, "200 K": 15.8, "298 K": 19.7, "600 K": 23.4, "1000 K": 24.4}, "isochoric_specific_heat_at_298_K_J_per_g_K": 0.455, "mean_on_site_force_constant_N_per_m": {"Mn": 149, "In": 285, "Ga": 292, "O": 191}, "rms_displacement_along_one_axis_at_298_K_Å": {"Mn": 0.078, "In": 0.066, "Ga": 0.064, "O": 0.075}, "rms_displacement_along_one_axis_at_0_K_Å": {"Mn": 0.043, "In": 0.033, "Ga": 0.036, "O": 0.054}, "rms_displacement_by_axis_at_298_K_Å": {"Mn": {"a": 0.079, "b": 0.08, "c": 0.076}, "In": {"a": 0.071, "b": 0.058, "c": 0.066}, "Ga": {"a": 0.064, "b": 0.064, "c": 0.064}, "O": {"a": 0.076, "b": 0.073, "c": 0.075}}}, "ground_state": {"method": "r²SCAN+U", "program": "dft", "energy_above_hull_meV_per_atom": 52, "magnetic_order": "antiferromagnetic"}, "notes_on_the_results": {"notes": ["For the interpolation, each force constant is shared among its pair's periodic images, with weights that fall as the seventh power of their distance, and the shares are then adjusted to meet Born and Huang's conditions of rotational invariance and zero stress. That leaves the modes at the superlattice's own wavevectors as they were calculated.", "No Born charges could be had, so the LO–TO splitting is left out near Γ, and the top of each band of modes may be too low. So may the highest frequency, and any gap between the bands may be too wide or not be real.", "The zone's boundary is listed only where a wave doubles the cell. The softest mode there has 76% of its kinetic energy on In and 13% on Mn. In moves furthest.", "The spectrum has no gap wider than 6 cm⁻¹.", "The forces are those of its calculated antiferromagnetic order at 0 K.", "The dispersion's lines are in the reciprocal axes of the conventional cell, and run from Γ up to the wave that doubles the primitive cell. A point with * is interpolated, which is least sure for the lowest branches, and can make a real mode imaginary, or an imaginary one real. Without the LO–TO splitting, its longitudinal modes may be too low at ζ = 0, and any interpolated point is less sure."]}, "run_times": {"this_property": ["r²SCAN+U single point, 65 runs (spin-polarised): from 36 s (28 atoms, 192 k-points) to 4.1 min (56 atoms, 96 k-points) on 16 vCPUs, summing to 1.9 h.", "PBEsol+U single point, 2 runs (28 atoms, 36 k-points, spin-polarised): 22 to 23 s each on 4 vCPUs (Intel Xeon).", "PBEsol+U single point, 2 runs (28 atoms, spin-polarised): 9 s (120 k-points) and 25 s (192 k-points) on 16 vCPUs (Intel Xeon).", "PBEsol+U search for the lowest filling of the orbitals (28 atoms, 8 k-points, spin-polarised, light settings): 21 s on 4 vCPUs (Intel Xeon).", "PBEsol+U relaxation (28 atoms, 72 k-points, spin-polarised, 5 steps): 14 s on 16 vCPUs (Intel Xeon).", "PBEsol+U single point with band energies, 2 runs (28 atoms, 120 k-points, spin-polarised): 9 s (bands at 4 k-points) and 43 s (bands at 102 k-points) on 16 vCPUs (Intel Xeon).", "phonopy, phonon spectrum and thermal properties from given force constants (14 atoms): 2 s on 4 vCPUs (AMD EPYC).", "phonopy, phonon spectrum and thermal properties from given force constants (14 atoms): 4 s on 1 vCPU (Intel Xeon).", "phonopy, phonon density of states from given force constants (14 atoms): 1 s on 1 vCPU (Intel Xeon).", "phonopy, phonon dispersion from given force constants (14 atoms): 1 s on 1 vCPU (Intel Xeon).", "Together these used 30 vCPU-hours."]}}